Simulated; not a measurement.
{"formula": "ScPtZn4", "space_group": "P6/mmm", "property": "plasma frequency and Fermi velocity", "method": {"name": "r²SCAN", "program": "The DFT code and BoltzTraP2 26.3.1", "known_error": "In our tests on 28 metals, its plasma frequencies missed the measured ones by 13% in the median and were mostly too high, most of all in the magnets Fe and FeSn, at 1.7 and 2.6 times the measured."}, "notes": ["BoltzTraP2 interpolated the bands from 189 irreducible k-points. The sums over the Fermi surface are at 300 K, without spin–orbit coupling. The plasma frequency is Drude's, unscreened. All electrons are taken to have one mean free path λ, which isn't calculated. Correlations that make electrons heavier are left out."], "structure": {"cell": {"a": 4.313, "c": 5.657}, "sites": [["Sc", "1a", 0, 0, 0], ["Pt", "1b", 0, 0, 0.5], ["Zn", "4h", "1/3", "2/3", 0.2678]], "relaxed_in": "r²SCAN", "starting_structure": "a calculated one from the Alexandria database"}, "values": {"plasma_frequency_eV": 5.02, "rms_fermi_velocity_1e5_m_per_s": 6.04, "resistivity_times_mean_free_path_1e-16_ohm_m2": 13.0, "lowest_plasma_frequency_eV": 4.95, "highest_plasma_frequency_eV": 5.15, "resistivity_times_mean_free_path_along_best_axis_1e-16_ohm_m2": 12.7, "resistivity_times_mean_free_path_along_worst_axis_1e-16_ohm_m2": 13.1}, "ground_state": {"method": "r²SCAN", "program": "dft", "energy_above_hull_meV_per_atom": 47, "magnetic_order": "none"}, "notes_on_the_results": {"notes": ["The plasma frequency is 4.95 eV in the ab plane and 5.15 along c, with a root mean square of 5.02. On their own k-mesh, these sums have 0.40 states per eV and atom at the Fermi level.", "The resistivity times λ is 13.1 × 10⁻¹⁶ Ω m² in the ab plane and 12.7 along c, with a harmonic mean of 13.0."]}, "run_times": {"this_property": ["r²SCAN single point with band energies, 3 runs (6 atoms, 567 k-points): from 12 s (bands at 80 k-points) to 22 s (bands at 320 k-points) on 4 vCPUs (AMD EPYC), summing to 49 s.", "BoltzTraP2, band interpolation and Boltzmann transport, 2 runs (6 atoms, 6 bands): 11 s (189 irreducible k-points) and 16 s (80 irreducible k-points) on 4 vCPUs (AMD EPYC).", "Together these used 5.1 vCPU-minutes."]}}